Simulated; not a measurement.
{"formula": "AgMgF3", "space_group": "R-3c", "property": "lattice thermal conductivity", "of": {"temperature_K": 300}, "method": {"name": "harmonic phonons by finite displacements in r²SCAN", "program": "Our DFT code for the forces and phonopy 4.13 for the interpolation, with our own scripts for the force constants and sums", "known_error": "In our tests of r²SCAN, 11 of 136 crystals with a measured structure had an imaginary mode, and in 7 crystals whose lowest mode was at 20i to 73i cm⁻¹, VASP's lay within 9 cm⁻¹ of it."}, "notes": ["The remaining notes are on the crystal's structure and ground state.", "r²SCAN puts Cu's and Ag's filled d levels too high, so such a compound's gap is typically 1 to 2 eV too narrow, and can close."], "caution": "Some of these results are doubtful; see the notes after them.", "values": {"conductivity_W_per_m_K": null}, "structure": {"cell": {"a": 5.527, "c": 13.507}, "sites": [["Ag", "6a", 0, 0, 0.25], ["Mg", "6b", 0, 0, 0], ["F", "18e", 0.4398, 0, 0.25]], "relaxed_in": "r²SCAN", "starting_structure": "a calculated one from the Materials Project"}, "ground_state": {"method": "r²SCAN", "program": "our DFT code", "energy_above_hull_meV_per_atom": 0, "magnetic_order": "none"}, "notes_on_the_results": {"notes": ["No conductivity was calculated, since the Boltzmann equation needs every phonon to be real.", "There are imaginary modes at 1 of the 4 wavevectors that were calculated. The lowest calculated mode is 28i cm⁻¹ at Γ. It has 93% of its kinetic energy on F. F moves furthest. So the crystal would distort at 0 K, unless zero-point motion prevents it. Heat can make such a structure stable, which harmonic phonons can't show.", "The remaining notes are on the crystal's structure and ground state.", "Learned potentials relaxed some other structures of this formula and put them higher, and DFT didn't calculate them, so one may still be lower."]}, "run_times": {"this_property": ["Our DFT code, r²SCAN single point, 30 runs: from 9 s (10 atoms, 128 k-points) to 41 s (20 atoms, 64 k-points) on 4 vCPUs (AMD EPYC), summing to 14 min.", "Our DFT code, r²SCAN DFPT permittivity and Born charges with their ground state (10 atoms, 4×4×4 k-mesh, further k-points of its own for the field's response): 37 s on 4 vCPUs (AMD EPYC).", "phonopy, phonon spectrum and thermal properties from given force constants (10 atoms): 2 s on 4 vCPUs (Intel Xeon).", "phonopy, phonon density of states from given force constants (10 atoms): 2 s on 4 vCPUs (Intel Xeon).", "Together these used 59 vCPU-minutes."]}}